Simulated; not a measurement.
{"formula": "Cs3(NH3)4F3", "space_group": "I-43d", "property": "lattice thermal conductivity", "of": {"temperature_K": 600}, "method": {"name": "the phonons' Boltzmann equation with three-phonon, four-phonon and isotope scattering, and wave-like tunnelling between branches, on forces from r²SCAN", "program": "The DFT code, phono3py 4.13 and FourPhonon 1.3, with our own scripts for the force constants", "known_error": "In our tests near 300 K, some in PBEsol, crystals that were too anharmonic for this method or had imaginary modes came out at 0.3 to 4 times the measured value."}, "notes": ["The crystal is taken as perfectly ordered, and any mixing of its elements on one kind of site, as in a solid solution, would usually lower the conductivity, and greatly if their masses differ widely.", "Wavevectors q are in the reciprocal axes of the conventional cell.", "The remaining notes are on the crystal's structure and ground state.", "The gap in r²SCAN is typically 20 to 30% too narrow, by our tests."], "caution": "Some of these results are doubtful; see the notes after them.", "structure": {"cell": {"a": 10.267}, "sites": [["Cs", "12a", 0.375, 0, 0.25], ["N", "16c", 0.0968, 0.0968, 0.0968], ["H", "48e", 0.0195, 0.0591, 0.1471], ["F", "12b", 0.875, 0, 0.25]], "relaxed_in": "r²SCAN", "starting_structure": "a calculated one from the Materials Project"}, "values": {"conductivity_W_per_m_K": null}, "ground_state": {"method": "r²SCAN", "program": "dft", "energy_above_hull_meV_per_atom": 0, "magnetic_order": "none"}, "notes_on_the_results": {"notes": ["The conductivity isn't settled, since at 600 K the calculated widths of its phonons are on average 43.0% of their frequencies, counting none as over 100%, and we trust this perturbation theory only up to 8%. Without four-phonon scattering, whose calculated rates are unsure once they are so high, the mean width would be 12.3%. The fitted force constants give no imaginary phonon.", "The solution itself came to 2.20 W/(m K), as a mean over directions. That and the figures below may be far off, and count as no values. In our tests, crystals that were too anharmonic mostly came out at 0.4 to 0.9 times their measured conductivities, but CuI at 4 times. The force constants were fitted to the forces in 32 randomly displaced supercells, with Born charges found by perturbation theory with r²SCAN.", "The heat capacity is 2.27 MJ/(m³ K). In displacements as large as classical thermal motion's, the cubic forces are 30% of the harmonic ones. The strongest bonds set that figure, which says little of a loosely held atom. Over all the modes, most of which carry little heat, the phonons' widths are on average 43.0% of their frequencies, and would be 12.3% without four-phonon scattering. Four-phonon collisions make 38% of the scattering of those that carry the heat.", "Half of the heat is carried by phonons below 29 cm⁻¹, and nine tenths below 45, in a spectrum that reaches 3433 and whose widest gap runs from 1727 to 3292. Half is carried by free paths of over 5.7 nm, in modes that hold 0.38% of the heat capacity. Half is carried by phonons that are faster than 1.6 km/s, and half by those that live longer than 3.6 ps. These medians follow whichever modes still carry the heat, so more scattering can raise them.", "By frequency, 24% of the heat is carried below 20 cm⁻¹, and from there, in steps of 10 cm⁻¹, the shares are 48, 9, 12 and 3%, with 4% above 60. By branch, counted from the lowest at each wavevector, the first 6 carry 35, 17, 35, 2, 1 and 1%, and the other 126 together 9%.", "These are the 8 modes with the largest shares of the heat on this mesh of 125 wavevectors, each with its number of equivalent wavevectors, its frequency, speed and lifetime, and their joint share: branch 3 at q = (1/5, 1/5, 0), ×12, 30 cm⁻¹, 3.0 km/s, 3.9 ps, 28.4%; branch 1 at q = (1/5, 1/5, 0), ×12, 15 cm⁻¹, 1.6 km/s, 7.8 ps, 16.0%; branch 1 at q = (2/5, 1/5, 1/5), ×24, 25 cm⁻¹, 1.5 km/s, 3.8 ps, 10.0%; branch 2 at q = (1/5, 1/5, 0), ×12, 15 cm⁻¹, 1.6 km/s, 3.5 ps, 7.5%; branch 3 at q = (2/5, 0, 0), ×6, 40 cm⁻¹, 2.5 km/s, 2.6 ps, 5.6%; branch 2 at q = (3/5, 1/5, 0), ×24, 32 cm⁻¹, 1.3 km/s, 2.2 ps, 3.8%; branch 1 at q = (2/5, 2/5, 0), ×12, 29 cm⁻¹, 1.4 km/s, 2.8 ps, 3.0%; branch 1 at q = (3/5, 1/5, 0), ×24, 32 cm⁻¹, 1.3 km/s, 1.5 ps, 2.6%. The modes nearest Γ also stand for the longer waves that the mesh misses, so their shares, and those of the lowest frequencies, depend on the mesh. The four-phonon rates are sampled at random, so the lifetime and share of a mode that is scattered mostly that way can be far off.", "It would be 6% higher without four-phonon scattering, the same with one isotope of each element, and the same by relaxation times. Tunnelling between modes gives 93% of it, or 2.0 W/(m K), which is left out of the shares of the heat above. In grains of 100 nm, whose walls scatter every phonon, it is 2.19 W/(m K), or 100% as much. That includes 2.0 W/(m K) of tunnelling, which was calculated again with the walls' scattering added to the modes' widths. Of the heat in those grains, tunnelling aside, half is carried below 29 cm⁻¹ and nine tenths below 48, and the lowest three branches carry 86%. Tunnelling isn't calculated again for the mean values without four-phonon scattering and with one isotope of each element, but is held at 2.0 W/(m K).", "By the fitted force constants, the lowest optical mode at Γ is 49 cm⁻¹, with 96% of its kinetic energy on Cs; and the lowest mode of the waves that double the cell, at N, is 34 cm⁻¹, moving the atoms mostly across the wavevector, with 86% of its kinetic energy on Cs. Under 40 cm⁻¹ the fit can be off by tens of cm⁻¹, and can hide a weak instability. A mode can be low because its atoms are heavy, so these shares needn't show which atom is held most loosely.", "At 600 K its phonons are strongly damped. Heat then also shifts their frequencies, which is left out, and can change the value by a third or more. The widths and the four-phonon share may be too high, and the conductivity too low, since the crystal has stiff bonds, with phonons up to 3433 cm⁻¹, and where such bonds swing, as in a molecular ion, this method can overstate four-phonon scattering. Hydrogen's zero-point motion is large, and its effect on the force constants is left out. In our test, r²SCAN gave LiH 1.5 times its measured conductivity, and NaH 3 times a pressed pellet's.", "A separate calculation of its harmonic spectrum, by frozen waves, found no imaginary mode at its own wavevectors."]}, "run_times": {"this_property": ["Drawing of randomly displaced supercells: 3 s on 4 vCPUs (AMD EPYC).", "r²SCAN single point, 36 runs: from 9 s (220 atoms, 1 k-point) to 29 s (220 atoms, 4 k-points) on 16 vCPUs (AMD EPYC), summing to 9.9 min.", "r²SCAN DFPT permittivity and Born charges with their ground state (44 atoms, 3×3×3 k-mesh, further k-points of its own for the field's response): 25 s on 16 vCPUs (AMD EPYC).", "phono3py and FourPhonon, phonon Boltzmann transport with three-phonon scattering and randomly sampled four-phonon processes, after a fit of force constants to given forces (44 atoms, 125 three-phonon q-points): 3.0 min on 16 vCPUs (AMD EPYC).", "Together these used 3.5 vCPU-hours."]}}